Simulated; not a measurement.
{"formula": "BaV2O6", "space_group": "C2/m", "property": "effective masses", "method": {"name": "r²SCAN without spin–orbit coupling or phonons, as the bare bands' conductivity masses, averaged over each edge's carriers at 300 K", "program": "The DFT code and BoltzTraP2 26.3.1"}, "notes": ["A carrier's mass is the harmonic mean over directions.", "The distance to the next band is the least at one k-point, among the states within 0.1 eV of the edge.", "Values are capped at 50 mₑ. A heavier mass is only rough, and the interpolation's noise can make it far too light.", "Coordinates of k are in the reciprocal axes of the conventional cell.", "The remaining notes are on the crystal's structure and ground state.", "In our tests on thirteen oxides of pentavalent V, the gap in r²SCAN was from 13% narrower than the measured one to 30% wider, and more often wider."], "caution": "Some of these results are doubtful; see the notes after them.", "structure": {"cell": {"a": 11.027, "b": 3.754, "c": 7.477, "beta": 102.52}, "sites": [["Ba", "2a", 0, 0, 0], ["V", "4i", 0.2341, 0, 0.6564], ["O", "4i", 0.0984, 0, 0.7062], ["O", "4i", 0.2485, 0, 0.4015], ["O", "4i", 0.3436, 0, 0.8507]], "relaxed_in": "r²SCAN", "starting_structure": "a guess, made by putting other elements into another crystal's structure, and relaxing or resizing it with learned potentials"}, "values": {"electron_mass_mₑ": 15, "electron_masses_by_direction_mₑ": {"along b": 6.4, "at 28° from the normal to the ab plane": 26, "at 28° from a": "over 50"}, "electron_density_of_states_mass_mₑ": 21, "effective_density_of_conduction_states_at_300_K_per_cm3": 2.5e+21, "conduction_bottom_at": "zone-boundary point k = (0.5, 0.5, 0)", "distance_to_the_next_conduction_band_eV": 0.0, "hole_mass_mₑ": 9.6, "hole_masses_by_direction_mₑ": {"along b": 7.2, "at 2° from a": 8.8, "at 2° from the normal to the ab plane": 16}, "hole_density_of_states_mass_mₑ": 20, "effective_density_of_valence_states_at_300_K_per_cm3": 2.2e+21, "valence_top_at": "zone-boundary point k = (0.5, 0.5, −0.5)", "distance_to_the_next_valence_band_eV": 0.0}, "ground_state": {"method": "r²SCAN", "program": "dft", "energy_above_hull_meV_per_atom": 72, "magnetic_order": "none"}, "notes_on_the_results": {"notes": ["Electrons, whose edge lies at the zone-boundary point k = (0.5, 0.5, 0): 6.36 mₑ along b, 25.8 at 28° from the normal to the ab plane and 110 at 28° from a, with a harmonic mean of 14.6. Their density-of-states mass, with all bands and valleys, is 21.5 mₑ. At the edge's own wavevector, the next band lies 0.11 eV higher. Among the states within 0.1 eV of the edge, that vertical distance falls to zero.", "The remaining notes are on the crystal's structure and ground state.", "The crystal lies 72 meV per atom above another structure of this formula, one from the Materials Project in space group C222."], "on_the_method": {"known_error": "We have no test on bands as narrow as its electrons' and holes', whose masses depend strongly on the functional, and whose real carriers often hop as small polarons."}}, "run_times": {"this_property": ["r²SCAN single point with band energies, 3 runs (9 atoms, 60 k-points): from 7 s (bands at 1 k-point) to 12 s (bands at 88 k-points) on 4 vCPUs (AMD EPYC), summing to 30 s.", "r²SCAN single point with band energies, 3 runs (9 atoms, 60 k-points): from 8 s to 9 s (both of those: bands at 320 k-points) on 16 vCPUs (AMD EPYC), summing to 26 s.", "BoltzTraP2, band interpolation and Boltzmann transport (9 atoms, 6 bands, 462 irreducible k-points): 9 s on 4 vCPUs (Intel Xeon).", "Together these used 9.5 vCPU-minutes."]}}